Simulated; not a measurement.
{"material": "amorphous SiO₂/largely crystalline HfO₂ with an oxide layer of 50% Sr and 50% Ta", "family": "dipole layers between amorphous silica and largely crystalline hafnia", "design": {"dopant": "Ta", "codopant": "Sr", "share": 50}, "added_cations_1e14_per_cm2": {"Sr": 3.63, "Ta": 3.63}, "method": "Learned potentials made this structure. NEP89 quenched the two films, and PET-MAD relaxed them, and then, with every mass set to 25 u, melted the middle of the stack at 5000 K, held it at 3200 K for 4.5 ps, cooled it to 1400 K in 9 ps and then to 100 K, and relaxed it. r²SCAN at 500 eV (PAW, Γ point, dipole correction) then relaxed it for up to 12 steps, towards 0.12 eV/Å. Atoms tagged 0 stayed where the potentials put them, and those tagged 2 moved as one body. The undoped stacks' and crystalline oxides' values were calculated beforehand in the DFT code, with the same PAW files. A threshold shift is the vacuum step of a blank, which is the same stack with a layer of HfO₂, less this stack's.", "check_against_measurements": "This method missed its check: for six elements, differences between mean shifts were 0.32 V off, where 0.25 was allowed and predicting no change gives 0.44. That supports a large change's direction, and not its size. The other quantities are unchecked. Measured with Sr alone, in other stacks: the most negative of five caps of unknown dose (Kirsch et al., Applied Physics Letters, 2008), whose shifts were 0.25 to 0.6 V in size (Sivasubramani et al., VLSI Symposium 2007).", "limits": "There is no silicon channel, gate metal or fixed charge, and the layer was put at the interface by hand. The potentials have no explicit long-range electrostatics. PET-MAD's energies favour large dipoles more than r²SCAN's do, so it probably exaggerates differences between layers. The slab's free faces can set its gap. The melt's height is fixed by an assumed volume for each oxide, which the added thickness mostly repeats.", "note": "This is one small glass. Its step scatters from glass to glass by 0.6 to 1.2 V, depending on the layer, so only the mean of many is a prediction. A state's shares are as the DFT code divides it among the atoms, and another division would give other shares.", "zero_of_the_shifts": "The blank only adds HfO₂ to HfO₂, which should shift nothing, yet its vacuum step lies 0.26 ± 0.05 V from that of the stack with no layer, for an unknown cause. So the zero of these shifts is unsure by about that much, and those from the blank were mostly more negative than the measured ones.", "threshold_shift_of_all_cells_V": {"mean": -0.627, "standard_error": 0.074, "cells": 128, "mean_from_the_stack_with_no_layer": -0.362}, "r2SCAN": {"vacuum_step_hafnia_less_silica_eV": -0.373, "slab_gap_eV": 4.199, "highest_filled_state_shares": {"O": 0.95, "Si": 0.0, "Hf": 0.04, "Sr": 0.0, "Ta": 0.0}, "lowest_empty_state_shares": {"O": 0.59, "Si": 0.35, "Hf": 0.01, "Sr": 0.02, "Ta": 0.03}, "threshold_shift_V": -1.015, "largest_force_left_eV_per_angstrom": 0.08, "dopants": {"Sr": {"effective_coordination_number": 5.68, "oxygen_bond_angstrom": 2.58, "share_of_its_oxygens_on_Si": 0.36, "share_of_its_oxygens_on_Hf": 0.5}, "Ta": {"effective_coordination_number": 4.8, "oxygen_bond_angstrom": 1.928, "share_of_its_oxygens_on_Si": 0.16, "share_of_its_oxygens_on_Hf": 0.63}}, "Si_O_Si_bridges": 45, "oxygens_on_one_Si": 6, "O_O_bonds": 0}, "structure_from_the_learned_potentials": {"cell_angstrom": [10.5, 10.5, 29.0], "elements": "O O O Si O O Si Si O O O O O O Si O O Si Si O O O Si O O Si Si Si Si O O O Si Si O O O O O O O O O Si O Si O O O O O O Si Si Si O Si O Si O Si O O Si O Si Si O O O O O O O Hf O O O Hf O O O Hf O O O O Hf Hf Hf O Hf Hf Hf O Hf Hf O Hf O Hf Hf O O O Hf Hf O O O O O Hf O O O Hf O O O Hf Hf O Hf O Hf Hf O O O O O O O O O Hf O O O O O O O Sr O O O O O Sr O O Ta O Sr O O Sr O O Ta O Ta O Ta", "tags": "0010101110110011100001100000111101010111100011001100110001111111000011002121222112111212221121211121112122122111121222122221211111122211222212121111111111111111111111", "positions_angstrom": [[1.993, 1.491, 8.648], [4.124, 2.274, 7.251], [2.218, 8.45, 12.206], [9.264, 4.665, 5.727], [8.892, 8.837, 9.924], [5.684, 2.677, 5.22], [4.524, 9.886, 9.26], [3.748, 4.029, 10.998], [8.314, 0.527, 10.387], [8.797, 4.752, 7.282], [7.41, 8.717, 11.982], [0.852, 5.701, 9.364], [2.145, 7.383, 7.711], [10.11, 0.345, 8.404], [6.53, 5.29, 10.452], [10.251, 9.319, 11.989], [3.559, 3.472, 9.496], [0.971, 0.713, 7.641], [4.201, 2.12, 5.645], [4.209, 0.537, 5.283], [8.827, 8.846, 5.736], [3.732, 2.782, 12.019], [8.742, 10.177, 9.026], [0.707, 1.694, 6.358], [6.186, 9.282, 5.716], [2.077, 8.446, 6.479], [9.853, 7.606, 6.046], [4.667, 9.713, 6.104], [4.865, 2.065, 13.06], [3.274, 9.104, 14.363], [7.861, 4.881, 11.304], [6.68, 4.717, 8.937], [0.854, 7.152, 8.676], [8.987, 3.71, 11.042], [7.365, 2.613, 7.35], [5.199, 4.71, 11.183], [4.688, 10.034, 7.693], [4.832, 8.151, 12.261], [3.537, 6.558, 13.911], [1.031, 8.24, 9.87], [2.251, 3.573, 15.522], [10.065, 7.369, 7.673], [2.804, 2.816, 5.072], [7.881, 3.848, 8.268], [3.328, 10.315, 10.099], [7.856, 1.743, 13.055], [1.689, 9.894, 7.083], [1.978, 3.761, 7.349], [0.044, 4.12, 11.235], [6.316, 6.864, 10.455], [3.549, 8.567, 5.803], [7.71, 10.076, 7.74], [3.488, 7.976, 13.2], [0.987, 5.37, 10.95], [2.926, 2.761, 8.218], [8.186, 3.61, 5.054], [1.425, 3.113, 5.964], [5.778, 9.254, 9.968], [8.633, 9.742, 11.488], [8.375, 0.219, 12.923], [6.083, 8.25, 11.245], [8.894, 2.623, 12.189], [4.862, 3.032, 14.389], [0.78, 8.166, 11.475], [9.304, 6.249, 5.31], [7.235, 2.443, 5.728], [7.643, 9.903, 6.129], [7.726, 0.898, 5.438], [8.771, 3.267, 9.495], [2.531, 5.047, 11.308], [0.268, 4.088, 5.393], [0.856, 7.983, 5.495], [8.253, 4.79, 23.894], [9.305, 8.19, 20.185], [1.709, 3.037, 23.518], [6.319, 1.397, 16.579], [8.251, 1.291, 23.889], [0.237, 10.038, 22.132], [9.624, 8.288, 22.419], [6.833, 1.277, 19.971], [6.525, 9.899, 18.286], [0.235, 3.04, 22.13], [5.251, 8.255, 18.61], [7.662, 4.515, 16.1], [1.101, 3.033, 18.263], [2.96, 10.045, 21.934], [4.055, 8.32, 20.276], [1.709, 10.038, 23.52], [1.71, 6.537, 23.514], [6.96, 6.538, 23.522], [6.375, 2.113, 12.452], [2.619, 3.008, 19.789], [4.376, 8.29, 22.416], [2.619, 10.184, 19.831], [3.004, 8.29, 23.886], [7.953, 9.928, 19.833], [7.834, 6.568, 19.89], [7.625, 7.063, 15.138], [6.956, 3.037, 23.518], [8.871, 6.098, 18.233], [7.831, 3.125, 19.887], [0.03, 4.758, 18.592], [0.561, 1.289, 23.946], [6.741, 4.834, 20.099], [3.004, 4.787, 23.884], [9.623, 1.288, 22.418], [10.393, 1.358, 18.484], [5.812, 8.292, 23.946], [5.485, 3.037, 22.128], [3.954, 10.077, 18.248], [1.243, 10.374, 18.177], [6.374, 6.576, 18.254], [5.437, 1.209, 18.528], [2.962, 6.54, 21.93], [3.829, 6.565, 18.323], [5.488, 6.54, 22.132], [4.371, 1.287, 22.418], [0.562, 4.791, 23.944], [8.996, 3.215, 18.222], [8.211, 10.038, 21.935], [6.959, 10.038, 23.518], [9.621, 4.789, 22.419], [8.254, 8.288, 23.892], [5.247, 4.894, 18.509], [0.563, 8.286, 23.945], [2.532, 6.609, 19.834], [0.3, 8.536, 18.182], [6.461, 3.145, 18.254], [1.558, 8.434, 19.888], [3.875, 2.749, 18.1], [9.344, 4.748, 20.306], [8.21, 6.538, 21.936], [0.238, 6.538, 22.124], [5.811, 4.788, 23.943], [9.32, 1.346, 20.214], [1.554, 4.773, 20.038], [4.374, 4.788, 22.414], [5.81, 1.288, 23.945], [2.957, 3.034, 21.931], [3.002, 1.29, 23.894], [4.08, 4.679, 20.173], [8.207, 3.042, 21.934], [2.004, 8.478, 16.746], [5.49, 10.039, 22.126], [5.82, 5.542, 14.571], [3.427, 0.968, 16.022], [0.438, 6.618, 11.835], [4.616, 4.643, 16.524], [6.734, 8.261, 20.126], [1.513, 1.355, 20.142], [2.249, 6.046, 16.004], [4.28, 0.628, 13.199], [1.032, 6.53, 18.344], [3.78, 2.893, 16.039], [9.682, 7.956, 16.554], [7.875, 9.605, 15.959], [9.26, 9.958, 18.327], [4.972, 8.545, 16.474], [2.292, 0.543, 12.103], [7.888, 2.237, 14.594], [4.115, 1.293, 20.24], [3.425, 9.55, 16.21], [9.234, 1.372, 16.672], [7.802, 2.604, 16.499], [10.395, 5.2, 16.282], [8.807, 6.199, 16.32]]}, "structure_after_r2SCAN": {"cell_angstrom": [10.5, 10.5, 29.0], "elements": "O O O Si O O Si Si O O O O O O Si O O Si Si O O O Si O O Si Si Si Si O O O Si Si O O O O O O O O O Si O Si O O O O O O Si Si Si O Si O Si O Si O O Si O Si Si O O O O O O O Hf O O O Hf O O O Hf O O O O Hf Hf Hf O Hf Hf Hf O Hf Hf O Hf O Hf Hf O O O Hf Hf O O O O O Hf O O O Hf O O O Hf Hf O Hf O Hf Hf O O O O O O O O O Hf O O O O O O O Sr O O O O O Sr O O Ta O Sr O O Sr O O Ta O Ta O Ta", "tags": "0010101110110011100001100000111101010111100011001100110001111111000011002121222112111212221121211121112122122111121222122221211111122211222212121111111111111111111111", "positions_angstrom": [[1.993, 1.491, 8.648], [4.124, 2.274, 7.251], [2.219, 8.315, 12.074], [9.264, 4.665, 5.727], [8.876, 8.802, 9.888], [5.684, 2.677, 5.22], [4.515, 9.887, 9.266], [3.744, 3.954, 10.996], [8.304, 0.483, 10.376], [8.797, 4.752, 7.282], [7.386, 8.665, 11.947], [0.914, 5.697, 9.348], [2.145, 7.383, 7.711], [10.11, 0.345, 8.404], [6.531, 5.205, 10.48], [10.212, 9.235, 11.983], [3.577, 3.501, 9.464], [0.971, 0.713, 7.641], [4.201, 2.12, 5.645], [4.209, 0.537, 5.283], [8.827, 8.846, 5.736], [3.761, 2.634, 11.919], [8.746, 10.16, 9.015], [0.707, 1.694, 6.358], [6.186, 9.282, 5.716], [2.077, 8.446, 6.479], [9.853, 7.606, 6.046], [4.667, 9.713, 6.104], [4.973, 1.954, 12.892], [3.18, 9.078, 14.164], [7.864, 4.776, 11.312], [6.663, 4.665, 8.952], [0.854, 7.152, 8.676], [9.018, 3.643, 11.01], [7.365, 2.613, 7.35], [5.188, 4.656, 11.221], [4.688, 10.034, 7.693], [4.823, 8.017, 12.221], [3.465, 6.464, 13.839], [0.978, 8.256, 9.839], [2.23, 3.408, 15.244], [10.065, 7.369, 7.673], [2.804, 2.816, 5.072], [7.881, 3.848, 8.268], [3.357, 10.372, 10.126], [7.865, 1.687, 12.92], [1.689, 9.894, 7.083], [1.978, 3.761, 7.349], [0.064, 4.07, 11.168], [6.354, 6.778, 10.457], [3.549, 8.567, 5.803], [7.71, 10.076, 7.74], [3.448, 7.865, 13.108], [1.002, 5.322, 10.926], [2.926, 2.761, 8.218], [8.186, 3.61, 5.054], [1.425, 3.113, 5.964], [5.733, 9.144, 9.93], [8.614, 9.675, 11.457], [8.342, 0.147, 12.885], [6.07, 8.168, 11.213], [8.988, 2.518, 12.124], [4.887, 2.897, 14.227], [0.737, 8.107, 11.435], [9.304, 6.249, 5.31], [7.235, 2.443, 5.728], [7.643, 9.903, 6.129], [7.726, 0.898, 5.438], [8.792, 3.238, 9.457], [2.526, 4.961, 11.34], [0.268, 4.088, 5.393], [0.856, 7.983, 5.495], [8.086, 4.603, 23.677], [9.159, 7.992, 19.951], [1.542, 2.85, 23.301], [6.11, 1.285, 16.359], [8.084, 1.103, 23.673], [0.071, 9.851, 21.916], [9.457, 8.1, 22.202], [6.684, 1.093, 19.772], [6.386, 9.732, 18.057], [0.069, 2.852, 21.914], [5.115, 8.074, 18.403], [7.521, 4.378, 15.98], [0.964, 2.868, 18.036], [2.794, 9.858, 21.718], [3.9, 8.138, 20.053], [1.543, 9.851, 23.303], [1.543, 6.349, 23.297], [6.794, 6.35, 23.305], [6.444, 2.116, 12.214], [2.467, 2.83, 19.568], [4.209, 8.103, 22.199], [2.459, 10.014, 19.625], [2.837, 8.103, 23.669], [7.8, 9.755, 19.621], [7.709, 6.393, 19.659], [7.563, 6.86, 14.835], [6.79, 2.85, 23.302], [8.742, 5.883, 18.006], [7.695, 2.95, 19.687], [-0.109, 4.582, 18.403], [0.394, 1.102, 23.729], [6.599, 4.671, 19.889], [2.837, 4.6, 23.668], [9.457, 1.101, 22.202], [10.245, 1.18, 18.269], [5.646, 8.104, 23.73], [5.319, 2.85, 21.911], [3.806, 9.904, 18.036], [1.12, 10.204, 17.933], [6.249, 6.413, 18.032], [5.296, 1.032, 18.336], [2.795, 6.352, 21.713], [3.695, 6.379, 18.123], [5.321, 6.352, 21.915], [4.204, 1.1, 22.202], [0.396, 4.604, 23.727], [8.865, 3.035, 18.016], [8.045, 9.851, 21.718], [6.792, 9.851, 23.302], [9.455, 4.601, 22.202], [8.087, 8.101, 23.675], [5.127, 4.733, 18.327], [0.396, 8.098, 23.728], [2.382, 6.435, 19.626], [0.151, 8.368, 17.98], [6.321, 2.961, 18.081], [1.405, 8.263, 19.675], [3.735, 2.546, 17.882], [9.195, 4.563, 20.095], [8.043, 6.351, 21.719], [0.071, 6.35, 21.908], [5.645, 4.601, 23.726], [9.17, 1.189, 19.999], [1.4, 4.594, 19.834], [4.208, 4.601, 22.197], [5.643, 1.1, 23.728], [2.79, 2.846, 21.714], [2.836, 1.102, 23.677], [3.926, 4.486, 19.958], [8.041, 2.854, 21.718], [1.839, 8.288, 16.504], [5.323, 9.852, 21.909], [5.716, 5.395, 14.392], [3.246, 0.81, 15.769], [0.384, 6.56, 11.776], [4.521, 4.467, 16.349], [6.586, 8.088, 19.906], [1.348, 1.178, 19.915], [2.19, 5.839, 15.873], [4.555, 0.465, 13.045], [0.896, 6.35, 18.13], [3.73, 2.712, 15.829], [9.475, 7.817, 16.403], [7.688, 9.456, 15.704], [9.144, 9.806, 18.156], [4.8, 8.366, 16.271], [2.394, 0.373, 12.302], [7.772, 2.208, 14.434], [3.955, 1.108, 20.023], [3.26, 9.399, 16.065], [9.02, 1.173, 16.48], [7.638, 2.465, 16.338], [10.285, 5.076, 15.954], [8.708, 6.037, 16.077]]}, "run_times": ["melt and quench of 2 cells with the learned potential PET-MAD, 64 runs (166 atoms): 3,141 to 6,192 s each on 4 vCPUs (AMD EPYC).", "r²SCAN relaxation, 128 runs (166 atoms): 117 to 1,399 s each on 16 vCPUs (AMD EPYC, Intel Xeon).", "HSE06 single point, 4 runs (166 atoms): 472 to 750 s each on 16 vCPUs (AMD EPYC, Intel Xeon)."]}